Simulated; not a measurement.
{"formula": "CsNiOs2O8", "space_group": "P-1", "property": "magnetic ground state among collinear orders", "method": {"name": "r²SCAN+U (U = 2.4 eV on Ni)", "program": "dft", "known_error": "On oxides and halides with a U in our tests, it told rightly whether a magnet has a net moment or is an antiferromagnet in 158 of 184, missed measured ordered moments by 0.3 μB on average, and gave an order to 10 of 11 that really have none. Its competing phases and elements may have used any of our builds. Put on one zero, their energies agreed within 0.13 meV per atom in nine of ten, but about one magnetic run in fifty ended in another state."}, "notes": ["The moments are spins alone, and a site's is that within a sphere whose radius is about 0.4 of its atom's shortest bond. That holds only a third to three quarters of a 4d or 5d ion's spin.", "A label such as O4 counts that element's sites, in the structure's order.", "The values with spin–orbit coupling rest on a further run, with no atom moved and the spins started along c. All the others leave it out.", "The polarisation is averaged over about 0.1 eV.", "The magnetic orders were compared without spin–orbit coupling, which is strong on Os, and can change which is lowest."], "caution": "Some of these results are doubtful; see the notes after them.", "structure": {"cell": {"a": 5.145, "b": 5.287, "c": 8.705, "alpha": 89.62, "beta": 87.85, "gamma": 62.01}, "sites": [["Cs", "1a", 0, 0, 0], ["Ni", "1b", 0, 0, 0.5], ["Os", "2i", 0.3342, 0.3364, 0.6975], ["O", "2i", 0.0325, 0.2831, 0.6455], ["O", "2i", 0.2768, 0.6761, 0.6349], ["O", "2i", 0.3427, 0.9701, 0.3683], ["O", "2i", 0.3475, 0.3401, 0.8981]], "relaxed_in": "r²SCAN+U (U = 2.4 eV on Ni)", "starting_structure": "a calculated one from the Alexandria database"}, "values": {"magnetic_order": "ferrimagnetic", "kind_of_order_is_decided_in_this_method": false, "net_moment_μB_per_formula_unit": 1.0, "magnetisation_T": 0.056, "site_moments_μB": {"Ni": -1.58, "Os": 0.46, "O4": 0.14, "O1": 0.1, "O3": 0.08, "O2": 0.1}, "spin_polarisation_at_fermi_level_percent": 100, "whole_band_gap_of_the_insulating_spin_eV": 2.91, "with_spin_orbit": {"sizes_of_spin_moments_μB": {"Ni": 1.57, "Os": 0.44}, "net_spin_moment_μB_per_formula_unit": 0.93}, "without_it_on_the_same_k_points": {"sizes_of_spin_moments_μB": {"Ni": 1.57, "Os": 0.46}, "net_spin_moment_μB_per_formula_unit": 1.0}, "list_of_orders": [{"order": "the ground state's order (spins opposed in all of the Ni–Os pairs at 3.43 Å, all at 3.49 Å, all at 3.56 Å and none of the Os–Os pairs at 5.98 Å)", "energy_meV_per_magnetic_atom": -91}, {"order": "spins opposed in all of the Ni–Os pairs at 3.43 Å, all at 3.49 Å, all at 3.56 Å and all of the Os–Os pairs at 5.98 Å", "energy_meV_per_magnetic_atom": -91}, {"order": "spins opposed in all of the Ni–Os pairs at 3.43 Å, all at 3.49 Å, none at 3.56 Å and all of the Os–Os pairs at 5.98 Å", "energy_meV_per_magnetic_atom": -74}, {"order": "parallel spins", "energy_meV_per_magnetic_atom": 0}]}, "ground_state": {"method": "r²SCAN+U", "program": "dft", "energy_above_hull_meV_per_atom": 107}, "notes_on_the_results": {"notes": ["By their coarse meshes of k-points, the list's energies can be several meV off.", "The crystal's relaxation began in space group P-3 with 12 atoms in the primitive cell, and didn't keep that symmetry.", "The magnetic order is undecided, since the lowest states are too close to rank with confidence. One of them has opposed spins and no net moment, and the values are for another. Spins are opposed in all of the Ni–Os pairs at 3.43 Å and in all at 3.49 Å.", "This is the lowest state found from 24 collinear starts. The list's distances and energies, per Ni or Os atom, are from rougher runs with fewer k-points, on one structure close to the final one. With the two compared states relaxed and with the full k-points, this state lies 80 meV per Ni or Os atom below parallel spins. The list leaves out further states, from −52 up.", "The starting structure's symmetry leaves electrons in a partly filled degenerate level, so strains that split it were tried too, and led to this state. Parallel spins weren't found with it split alike, so the difference between the two isn't a coupling of spins alone.", "The electrons with a U may settle in several states, and this is the lowest that a search found in this cell.", "The ground state's Fermi level lies about 0.2 eV below a gap of about 0.4 eV, with 1 hole between them for every 12 atoms. It is a half-metal, with its gap in the minority spin.", "The crystal comes out as a metal with its U, which suits insulators: a U favours moments, and an order of charges or orbitals that would open a gap can be missed."]}}